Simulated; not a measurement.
{"formula": "TiFeCo2Ir2Al2", "space_group": "P-4m2", "property": "optical response and colour of a metal", "method": {"name": "r²SCAN", "program": "dft", "known_error": "In our tests on 21 metals, its reflectance near 633 nm missed the measured one by 4 percentage points in the median, but by 19 to 28 in copper, TiN and AuAl₂, and in an earlier test by 38 in VN."}, "notes": ["The spectrum is that of independent particles, without local fields or spin–orbit coupling. The free electrons' damping isn't calculated, but taken as 0.1 eV. The transitions between bands are smeared by 0.1 eV, and their lifetimes, which would smooth peaks and dips, are left out.", "A reflectance is a flat surface's at normal incidence, and the colour is that of its mirror reflection in daylight. They and ε are means over polarisations. The film is free-standing and has that mean ε, and the sunlight is AM1.5G. The sphere is far smaller than the wavelength, and a value for a range is a mean over photon energy.", "These are the figures of the magnetic order that is given, and can change much with that order. The plasma energy and colour can be far off if the moments are false.", "The lowest plasmon is taken as the first energy at which ε₁ rises through zero with an ε₂ under 2, or under 5 if that zero is sharp. The strongest peak of energy loss can lie far higher. Over 8 eV ε₁ often grazes zero, so the plasmon can be many eV wide, and another zero could have counted. Its energy hasn't been tested against measurement.", "The remaining notes are on the crystal's structure and ground state.", "r²SCAN puts the magnetic metals Cr, Fe and Co too low in energy beside many of their compounds, so one that has been made can seem unstable, most of all where that element is among its competing phases.", "r²SCAN can give a metal moments that are too large, or that the real one lacks, and can choose the wrong order."], "structure": {"cell": {"a": 4.206, "c": 5.913}, "sites": [["Ti", "1a", 0, 0, 0], ["Fe", "1c", 0.5, 0.5, 0.5], ["Co", "2g", 0, 0.5, 0.2607], ["Ir", "2g", 0, 0.5, 0.7496], ["Al", "1b", 0.5, 0.5, 0], ["Al", "1d", 0, 0, 0.5]], "relaxed_in": "r²SCAN", "starting_structure": "a calculated one from the Open Quantum Materials Database"}, "values": {"unscreened_plasma_energy_of_free_electrons_eV": 3.16, "least_unscreened_plasma_energy_over_polarisations_eV": 2.02, "polarisation_of_plasmon_and_onset": "across c", "lowest_plasmon_eV": 19.44, "interband_onset_eV": null, "reflectance_percent": {"450 nm": 56, "550 nm": 56, "633 nm": 53, "650 nm": 52}, "permittivity_at_633_nm": {"ε1": 22, "ε2": 24}, "interband_ε2": {"0.5 eV": 20, "0.75 eV": 9.7, "1 eV": 13, "1.25 eV": 15, "1.5 eV": 16, "2 eV": 25, "3 eV": 26, "5 eV": 9.6}, "colour_CIELAB": {"L*": 79, "a*": -2, "b*": -1, "C*": 2}, "sunlight_absorbed_by_an_opaque_piece_percent": 49, "daylight_through_a_10_nm_film_percent": 14, "width_of_hyperbolic_range_eV": 0.0, "absorption_of_a_small_sphere_in_water_um2_per_um3": {"400 to 700 nm": 7.7, "700 to 1350 nm": 3.0}, "mean_interband_ε2_from_800_to_2500_nm": 14}, "ground_state": {"method": "r²SCAN", "program": "dft", "energy_above_hull_meV_per_atom": 38, "magnetic_order": "ferromagnetic"}, "notes_on_the_results": {"notes": ["The free electrons' plasma energy is 3.16 eV (3.6 across c and 2.0 along c). The plasmon is given for light polarised across c, where the crystal conducts best. That polarisation's ε₁ first rises through zero at 0.76 eV, but with an ε₂ of 13 that is too damped to count as a plasmon. The lowest zero that is sharp, or has little loss, is the plasmon at 19.44 eV.", "Up to 8 eV, the mean ε₂ of the transitions between bands has a local peak of 30 at 2.4 eV. For light polarised across c, the ε₂ of the transitions between bands is already over 1 at 0.3 eV, the lowest energy that is looked at, so no onset is given. A clear window, in which it stays under 1 just above the plasmon, is looked for only where the plasmon lies under 5 eV.", "At 633 nm, depending on the polarisation, it reflects 52% across c and 54% along c, a contrast of 2 points.", "Between 0.5 and 5 eV, a small sphere of it in water absorbs with its most prominent peak at 0.75 eV, where its cross-section for each volume is 4.3 μm² per μm³ and ε is −0.83 + 13i for the polarisation that absorbs most. By 5 eV that cross-section has risen further, to 53. The sphere's plasmon needs ε₁ near −3.5 and a small ε₂.", "From 0.41 eV to 0.76 eV, ε₁ is negative for one polarisation and positive for another, and that is the widest of several such stretches. But to count as hyperbolic it has to be larger in size than ε₂ in both, and no such range is 0.05 eV wide. Within that stretch it comes nearest at 0.61 eV, where ε is −15 + 19i across c and 11 + 14i along c."]}, "run_times": {"this_property": ["r²SCAN single point with independent-particle optics (8 atoms, 810 k-points, 405-point k-mesh for the optics, 121 bands, k·p interpolation between the k-points, spin-polarised): 2.2 min on 4 vCPUs (AMD EPYC)."]}}